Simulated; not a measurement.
{"formula": "Bi3AlS6", "space_group": "Cmc2_1", "property": "Pockels effect", "method": {"name": "r²SCAN perturbation theory for χ⁽²⁾, the Raman tensors and the Born charges, and r²SCAN+rVV10 finite displacements for the vibrations at Γ, in a clamped cell at 0 K and at low optical frequency", "program": "The DFT code, with our own scripts for combining those by Veithen, Gonze and Ghosez's formula", "known_error": "In our tests on ten bulk crystals with gaps over 1.5 eV in r²SCAN, a main entry was typically 16% from the measured one and 0.6 to 1.3 times it, but three or four times off against films of AlN and GaN, and other entries were rougher."}, "notes": ["r is in Voigt's notation, with x, y and z along a, b and c. Symmetry gives the entries that aren't listed, and all change sign in the inverted crystal.", "Each largest value is over all polarisations of the light and directions of the field. The field's sense, which isn't given, is the one that makes r positive, and its parts' signs follow that.", "A field E changes the refractive index n by −n³rE/2.", "A direction in square brackets is a lattice vector's.", "If spin–orbit coupling, which this response leaves out, makes the real gap narrower than r²SCAN's is without it, the electrons' response is probably larger.", "Where a cation has a lone pair, as Pb, Bi and Sn can, r²SCAN can greatly overstate the polar distortion, as it did in PbTiO₃ and Sn₂P₂S₆.", "The tests that give the known error had no compound of Bi.", "The remaining notes are on the crystal's structure and ground state.", "Without spin–orbit coupling, the gap in r²SCAN+rVV10 of a compound of Pb, Bi or Po can be far wider than the real one, as it is in PbTe and Bi₂Te₃.", "With spin–orbit coupling a gap in r²SCAN+rVV10 is usually too narrow, so it needn't be nearer the real one than the gap without."], "values": {"largest_r_pm_per_V": 9.44, "largest_n3r_pm_per_V": 317, "largest_n3r_over_the_permittivity_along_the_field_pm_per_V": 5.34, "of_the_largest_r": {"light_polarised": "at θ = 46° from z and φ = 90° from x", "field": "at θ = 87° from z and φ = 90° from x", "electrons_part_pm_per_V": 1.0, "ions_part_pm_per_V": 8.44, "clamped_permittivity_along_the_field": 60.8, "vibrations_that_give_most": [{"frequency_cm-1": 35, "part_pm_per_V": 6.6, "kinetic_energy": "95% on Bi"}, {"frequency_cm-1": 95, "part_pm_per_V": 1.13, "kinetic_energy": "48% on S, 39% on Bi and 13% on Al"}]}, "of_the_largest_n3r_over_the_permittivity": {"light_polarised": "along [011]", "field": "at θ = 39° from z and φ = 90° from x", "refractive_index": 3.221, "r_pm_per_V": 7.77, "electrons_part_pm_per_V": 0.96, "ions_part_pm_per_V": 6.81, "clamped_permittivity_along_the_field": 48.7, "vibrations_that_give_most": [{"frequency_cm-1": 35, "part_pm_per_V": 3.27, "kinetic_energy": "95% on Bi"}, {"frequency_cm-1": 43, "part_pm_per_V": 1.79, "kinetic_energy": "95% on Bi"}]}, "r_pm_per_V": {"r42": -9.43, "r23": -6.24, "r33": 5.64, "r51": -5.17, "r13": -4.39}, "electrons_parts_pm_per_V": {"r42": -1.01, "r23": -1.02, "r33": 1.24, "r51": -0.84, "r13": -0.8}, "ions_parts_pm_per_V": {"r42": -8.43, "r23": -5.22, "r33": 4.39, "r51": -4.33, "r13": -3.59}, "refractive_indices_for_light_polarised": {"along a": 3.307, "along b": 3.219, "along c": 3.232}}, "structure": {"cell": {"a": 10.965, "b": 13.591, "c": 6.534}, "sites": [["Bi", "4a", 0, 0.1032, 0], ["Bi", "8b", 0.1858, 0.396, 0.0675], ["Al", "4a", 0, 0.3018, 0.6145], ["S", "4a", 0, 0.2801, 0.2763], ["S", "4a", 0, 0.454, 0.7527], ["S", "8b", 0.1609, 0.027, 0.2866], ["S", "8b", 0.163, 0.2357, 0.7781]], "relaxed_in": "r²SCAN+rVV10", "starting_structure": "a calculated one from the Alexandria database"}, "ground_state": {"method": "r²SCAN+rVV10", "program": "dft", "energy_above_hull_meV_per_atom": 36, "magnetic_order": "none"}, "notes_on_the_results": {"notes": ["The electrons' response keeps r²SCAN's own gap, which is about 1.9 eV on its k-mesh, though a mesh can miss the band edges. The cell is clamped, as above its acoustic resonances, so the part that a piezoelectric strain adds is left out.", "The product n³r is largest for about the same light and field as r."]}, "run_times": {"this_property": ["r²SCAN DFPT Raman tensors and χ⁽²⁾ with their ground state (20 atoms, 36 k-points, 96-point k-mesh for the density and further k-points of its own for the field's response): 7.8 min on 16 vCPUs (AMD EPYC).", "r²SCAN+rVV10 finite-difference Γ-point phonons with their ground state (20 atoms, 36 k-points): 2.9 min on 16 vCPUs (AMD EPYC).", "r²SCAN DFPT permittivity and Born charges with their ground state (20 atoms, 36 k-points, further k-points of its own for the field's response): 43 s on 16 vCPUs (AMD EPYC).", "Together these used 3.0 vCPU-hours."]}}